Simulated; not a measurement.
{"formula": "NbBr4", "space_group": "C2/m", "property": "relaxed structure and formation energy", "method": {"name": "r²SCAN+rVV10", "program": "dft", "known_error": "On crystals of molecules or chains in our tests, it missed measured formation enthalpies by 0.07 eV per atom and volumes by 3% on average. Its competing phases and elements may have used one too. Put on one zero, their energies agreed within 0.13 meV per atom in nine of ten, but about one magnetic run in fifty ended in another state."}, "notes": ["The hull is built from a list of measured and predicted phases of these elements, in the same method. Most of those were relaxed by a learned potential and then loosely by DFT, which in a few left the potential's cell as it was.", "In our tests the cohesive energies of 22 transition metals missed by 0.4 eV per atom on average, and a compound carries its elements' errors in proportion.", "A label such as Br1 counts that element's sites, in the structure's order.", "The formation energy is relative to bcc Nb and solid Br₂."], "caution": "Some of these results are doubtful; see the notes after them.", "values": {"formation_energy_eV_per_atom": -1.057, "energy_above_hull_meV_per_atom": 0, "cohesive_energy_eV_per_atom": 3.6, "band_gap_eV": 1.05, "gap_is_direct": false, "least_direct_gap_eV": 1.08, "density_g_per_cm3": 4.77, "volume_Å3_per_atom": 28.7, "magnetic_order": "none", "dimensions_of_bonding": 1, "is_polar": false, "nearest_neighbours_Å": {"Nb–Br": 2.47}, "neighbours": {"Nb": "6 Br (2 at 2.47, 2 at 2.57 and 2 at 2.70 Å) and 1 Nb at 3.09 Å [NbBr₆ octahedron, angles 82 to 106°]", "Br1": "2 Nb at 2.57 Å (74° apart)", "Br2": "2 Nb at 2.70 Å (98° apart)", "Br3": "1 Nb at 2.47 Å"}, "lowest_mixture_of_other_formulas": [{"formula": "NbBr5", "space_group": "Pnma", "share_of_atoms": 0.686, "formation_energy_eV_per_atom": -1.008, "structure_is_from": "the Materials Project"}, {"formula": "Nb3Br8", "space_group": "R-3m", "share_of_atoms": 0.314, "formation_energy_eV_per_atom": -1.123, "structure_is_from": "the Materials Project"}], "energy_above_that_mixture_meV_per_atom": -13}, "measured": ["Measured at 298 K: a = 12.474 Å, b = 7.182 Å, c = 8.612 Å and β = 131.41° (Benjamin et al., Dalton Transactions, 2016; COD 7702079). The relaxed volume is 0.8% smaller. In the measured cell, the relaxed fractional coordinates put every atom within 0.16 Å of its measured place.", "Measured on NbBr4 (phase not stated): density 4.72 g/cm³.", "Measured on NbBr4 (orthorhombic): density 4.86 g/cm³ (X-ray density).", "Measured on NbBr4 (orthorhombic): density 4.77 g/cm³ (X-ray density).", "Measured: volume 28.93 Å³/atom (298 K, diffraction)."], "structure": {"cell": {"a": 12.381, "b": 7.158, "c": 8.668, "beta": 131.66}, "sites": [["Nb", "4g", 0, 0.2161, 0], ["Br", "4i", 0.2196, 0, 0.1794], ["Br", "4i", 0.3091, 0, 0.8431], ["Br", "8j", 0.0329, 0.2449, 0.3129]], "relaxed_in": "r²SCAN+rVV10", "before_relaxation": {"source": "a measured one from the Crystallography Open Database", "space_group": "C2/m", "cell": {"a": 12.474, "b": 7.182, "c": 8.612, "beta": 131.41}, "sites": [["Nb", "4g", 0, 0.2168, 0], ["Br", "4i", 0.2175, 0, 0.1776], ["Br", "4i", 0.3049, 0, 0.831], ["Br", "8j", 0.0269, 0.2649, 0.3064]]}}, "notes_on_the_results": {"notes": ["DFT reaches this structure both by itself and after a learned potential has taken the relaxation's first steps. No distortion of lower symmetry was looked for, except any that an order of spins or orbitals brings, so the crystal may be unstable against one.", "Through its 6 Br, Nb shares edges with 2 Nb.", "The strongest bonds, judged by their lengths, form chains, and the shortest contact between those is Br–Br at 3.71 Å.", "Another structure of this formula, one built by analogy with a form of NbI₄, in space group Cmc2_1, is level with the crystal, and has nearly the same volume.", "No lower state came from starting with parallel or opposed spins.", "The band gap is indirect, from a point near k = (0.5, 0.17, −0.63) to Γ. The least direct gap lies at Γ. Here k is in the reciprocal axes of the conventional cell.", "At its size, the gap in r²SCAN+rVV10 is typically 20 to 40% too narrow, by our tests, and can be under half the real one."]}, "run_times": {"relaxation_and_ground_state": ["r²SCAN+rVV10 single point, 4 runs (10 atoms): from 8 s (24 k-points, light settings) to 18 s (24 k-points, spin-polarised, light settings) on 4 vCPUs (AMD EPYC), summing to 46 s.", "r²SCAN+rVV10 relaxation, 2 runs (10 atoms): 7 s (32 k-points, 8 steps) and 8 s (135 k-points, 2 steps) on 16 vCPUs (AMD EPYC).", "r²SCAN+rVV10 relaxation, 2 runs (10 atoms, 6 steps): 10 s (3×3×3 k-mesh) and 10 s (24 k-points) on 4 vCPUs (AMD EPYC).", "r²SCAN+rVV10 single point with band energies (10 atoms, 32 k-points, bands at 76 k-points): 9 s on 16 vCPUs (AMD EPYC).", "r²SCAN+rVV10 single point with band energies (10 atoms, 32 k-points, bands at 26 k-points): 9 s on 4 vCPUs (AMD EPYC).", "Together these used 11 vCPU-minutes."]}}